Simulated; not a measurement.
{"formula": "CoRu4Al5", "space_group": "P4/mmm", "property": "magnetic moments under pressure", "method": {"name": "r²SCAN, from cells of slightly less and more volume with the shape and atoms relaxed, at 0 K", "program": "dft", "known_error": "In our tests of r²SCAN on three strongly magnetic metals, the net moment's fall with pressure was within 12% of the measured one in two of them, but three times too small in YFe₂, and in 29 crystals whose d ln m/d ln V was 1 or more, another meta-GGA found no magnetic order in half, and typically differed by a factor of two in the rest."}, "notes": ["The remaining notes are on the crystal's structure and ground state.", "r²SCAN puts the magnetic metals Cr, Fe and Co too low in energy beside many of their compounds, so one that has been made can seem unstable, most of all where that element is among its competing phases.", "r²SCAN can give a metal moments that are too large, or that the real one lacks, and can choose the wrong order."], "caution": "The crystal's structure or ground state is in some doubt; see the notes after the results.", "values": {"log_moment_slope_with_log_volume": 6.62, "hydrostatic_bulk_modulus_GPa": 207}, "structure": {"cell": {"a": 2.961, "c": 14.755}, "sites": [["Co", "1a", 0, 0, 0], ["Ru", "2g", 0, 0, 0.1941], ["Ru", "2g", 0, 0, 0.3984], ["Al", "1d", 0.5, 0.5, 0.5], ["Al", "2h", 0.5, 0.5, 0.0948], ["Al", "2h", 0.5, 0.5, 0.2964]], "relaxed_in": "r²SCAN", "starting_structure": "a calculated one from the Alexandria database"}, "ground_state": {"method": "r²SCAN", "program": "dft", "energy_above_hull_meV_per_atom": 14, "magnetic_order": "antiferromagnetic"}, "notes_on_the_results": {"notes": ["With 2% less and more volume (steps of 0.02 in ln V), and the shape and atoms relaxed, in the same magnetic order, the pressure changes by +4.33 and −3.95 GPa, which is a bulk modulus of 207 GPa. Each 1% of volume changes a by 0.34% and c by 0.31%.", "The integral of the spin density's size, which is 0.10 μB per atom, changes by −13.21% when squeezed and by +13.29% when stretched, so d ln m/d ln V is 6.62.", "The remaining notes are on the crystal's structure and ground state.", "In its magnetic order, a distortion strains the crystal by up to 0.3%, which is averaged out in the structure that is given."]}, "run_times": {"this_property": ["r²SCAN relaxation in a fixed cell, 6 runs (20 atoms, 378 k-points, spin-polarised, 3 steps): 33 to 56 s each on 16 vCPUs (AMD EPYC), summing to 4.4 min."]}}